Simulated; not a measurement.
{"material": "amorphous SiO₂/largely crystalline HfO₂ with an oxide layer of Sr, at 10.9×10¹⁴ cations/cm²", "family": "thinner and thicker dipole layers between amorphous silica and largely crystalline hafnia", "design": {"dopant": "Sr", "codopant": null, "share": 50, "cations": 12}, "added_cations_1e14_per_cm2": {"Sr": 10.88}, "method": "Learned potentials made this structure. NEP89 quenched the two films, and PET-MAD relaxed them, and then, with every mass set to 25 u, melted the middle of the stack at 5000 K, held it at 3200 K for 4.5 ps, cooled it to 1400 K in 9 ps and then to 100 K, and relaxed it. r²SCAN at 500 eV (PAW, Γ point, dipole correction) then relaxed it for up to 12 steps, towards 0.12 eV/Å. Atoms tagged 0 stayed where the potentials put them, and those tagged 2 moved as one body. The undoped stacks' and crystalline oxides' values were calculated beforehand in the DFT code, with the same PAW files. A threshold shift is the vacuum step of a blank, which is the same stack with a layer of HfO₂, less this stack's. The blank's layer has as many cations as this one. What HSE06 adds to the blank is taken from a blank with eight. No cell was tested for whether bonds still join the silica to the hafnia.", "check_against_measurements": "At this dose the method failed its check. With La, Al and Y, mean shifts from the blank were 0.37 V off, where predicting no shift gives 0.29, though the three came out in the measured order. From the stack with no layer, which wasn't the check's zero, they were 0.20 V off. The measured values were interpolated or scaled from other doses, and the other elements and quantities are unchecked at this one. Measured with Sr alone, in other stacks: the most negative of five caps of unknown dose (Kirsch et al., Applied Physics Letters, 2008), whose shifts were 0.25 to 0.6 V in size (Sivasubramani et al., VLSI Symposium 2007).", "limits": "There is no silicon channel, gate metal or fixed charge, and the layer was put at the interface by hand. The potentials have no explicit long-range electrostatics. PET-MAD's energies favour large dipoles more than r²SCAN's do, so it probably exaggerates differences between layers. The slab's free faces can set its gap. The melt's height is fixed by an assumed volume for each oxide, which the added thickness mostly repeats.", "note": "This is one small glass. Its step scatters from glass to glass by 0.6 to 1.2 V, depending on the layer, so only the mean of many is a prediction. A state's shares are as the DFT code divides it among the atoms, and another division would give other shares.", "zero_of_the_shifts": "The blank only adds HfO₂ to HfO₂, which should shift nothing, yet its vacuum step lies 0.41 ± 0.05 V from that of the stack with no layer, for an unknown cause. So the zero of these shifts is unsure by about that much, and those from the blank were mostly more negative than the measured ones.", "threshold_shift_of_all_cells_V": {"mean": -1.608, "standard_error": 0.092, "cells": 128, "mean_from_the_stack_with_no_layer": -1.198}, "r2SCAN": {"vacuum_step_hafnia_less_silica_eV": 0.901, "slab_gap_eV": 2.806, "highest_filled_state_shares": {"Si": 0.0, "O": 0.95, "Hf": 0.05, "Sr": 0.0}, "lowest_empty_state_shares": {"Si": 0.22, "O": 0.65, "Hf": 0.0, "Sr": 0.12}, "threshold_shift_V": -2.894, "largest_force_left_eV_per_angstrom": 0.086, "dopants": {"Sr": {"effective_coordination_number": 5.14, "oxygen_bond_angstrom": 2.518, "share_of_its_oxygens_on_Si": 0.54, "share_of_its_oxygens_on_Hf": 0.46}}, "Si_O_Si_bridges": 42, "oxygens_on_one_Si": 12, "O_O_bonds": 0}, "structure_from_the_learned_potentials": {"cell_angstrom": [10.5, 10.5, 31.0], "elements": "Si Si Si O O Si O Si O O O O O Si O Si O Si O O O Si O O Si O O O O O Si Si Si O Si Si O Si O O O O Si O Si O O O O O Si Si O O O Si Si O O O Si O O Si O O O O O O O O O O Hf O Hf Hf Hf O O Hf O O O O O O Hf Hf O Hf Hf O O Hf Hf O O Hf Hf Hf O O O Hf O Hf O Hf Hf O O O O O Hf O O Hf O O O O O O O O O O Hf O O O O O Hf O O Hf O O O Hf Sr Sr Sr O Sr Sr Sr O O O Sr O O O O Sr Sr O Sr O Sr O O Sr", "tags": "011111111000010101011101111100100011001111100111110000000001000010010111211122221121122112212122121221212111221211121122111121211211222121222221111111111111111111111111", "positions_angstrom": [[6.223, 4.49, 6.812], [6.127, 7.108, 12.32], [9.068, 4.01, 11.512], [4.416, 3.642, 12.924], [0.514, 6.868, 13.858], [2.286, 5.436, 10.355], [1.2, 4.888, 9.3], [0.365, 6.324, 12.403], [1.686, 5.489, 11.879], [4.187, 0.811, 6.162], [7.568, 8.087, 6.264], [6.368, 3.982, 8.34], [7.666, 4.291, 6.064], [3.954, 9.047, 11.778], [9.73, 7.758, 7.745], [3.476, 0.143, 14.544], [4.166, 2.169, 8.356], [8.554, 2.036, 13.982], [9.373, 4.705, 7.999], [6.962, 7.212, 13.673], [1.973, 0.814, 14.423], [0.45, 0.41, 14.987], [4.89, 8.663, 6.617], [10.372, 9.599, 14.303], [8.334, 0.53, 9.974], [6.946, 7.933, 11.165], [7.13, 10.359, 10.874], [8.603, 2.909, 12.558], [3.679, 10.112, 8.455], [10.27, 10.38, 7.472], [7.006, 3.379, 9.663], [9.988, 9.17, 8.486], [6.169, 7.696, 7.072], [6.127, 0.39, 8.637], [6.428, 9.018, 9.925], [4.864, 4.305, 11.56], [9.416, 6.224, 5.715], [9.2, 7.764, 6.21], [10.194, 3.338, 10.504], [3.682, 4.665, 10.471], [3.956, 10.074, 13.03], [9.58, 5.356, 12.215], [1.504, 8.136, 10.354], [8.571, 9.499, 9.163], [10.389, 3.931, 9.011], [4.886, 9.156, 10.493], [7.957, 2.052, 9.478], [7.97, 4.457, 10.416], [2.501, 6.977, 9.866], [7.706, 0.707, 13.652], [9.216, 4.729, 6.369], [3.746, 9.859, 6.835], [6.428, 7.874, 8.696], [5.076, 3.48, 6.207], [2.205, 9.547, 6.295], [0.645, 10.102, 6.139], [0.906, 2.618, 6.47], [0.977, 9.071, 9.106], [0.717, 1.18, 5.667], [5.835, 5.574, 11.86], [3.995, 2.358, 6.736], [5.842, 6.102, 6.774], [2.51, 2.918, 6.344], [4.596, 0.791, 9.118], [3.974, 1.038, 10.595], [0.59, 2.769, 8.09], [10.373, 3.712, 5.793], [9.75, 0.533, 10.735], [10.183, 8.895, 5.444], [4.506, 7.662, 12.492], [3.482, 9.455, 15.616], [2.37, 9.096, 11.337], [9.733, 4.689, 23.734], [3.608, 4.476, 18.914], [9.768, 5.144, 20.908], [6.218, 3.51, 17.208], [0.984, 0.554, 24.027], [6.233, 8.462, 25.124], [2.729, 3.216, 25.126], [6.233, 9.936, 23.735], [4.668, 5.377, 21.852], [9.58, 1.4, 20.834], [6.232, 1.964, 23.541], [3.353, 3.239, 21.184], [3.03, 10.053, 20.331], [4.481, 1.919, 25.499], [0.983, 1.924, 25.499], [9.614, 7.144, 20.294], [5.25, 3.219, 21.954], [9.732, 3.218, 25.126], [2.734, 9.939, 23.74], [9.656, 8.64, 21.54], [6.23, 3.215, 25.126], [2.995, 6.993, 20.024], [0.983, 7.172, 25.5], [9.736, 8.467, 25.128], [2.583, 1.33, 21.201], [2.733, 1.966, 23.541], [1.053, 8.659, 22.017], [4.482, 0.552, 24.026], [4.48, 5.801, 24.019], [8.362, 6.82, 18.534], [6.236, 7.213, 23.537], [4.876, 8.411, 21.622], [7.978, 1.92, 25.497], [9.581, 10.214, 17.93], [8.934, 5.031, 19.034], [5.027, 2.86, 18.528], [7.984, 7.169, 25.493], [0.982, 5.806, 24.023], [6.378, 7.067, 21.414], [0.979, 4.366, 25.553], [8.105, 0.663, 21.868], [1.7, 1.745, 19.407], [0.581, 0.269, 16.624], [4.481, 4.36, 25.547], [2.672, 5.172, 20.804], [1.055, 5.647, 21.94], [9.739, 1.968, 23.542], [2.733, 8.465, 25.126], [4.548, 1.158, 21.948], [7.911, 5.717, 21.906], [9.621, 8.157, 17.71], [7.621, 8.544, 21.574], [7.981, 4.362, 25.548], [6.53, 7.1, 19.374], [9.735, 9.939, 23.739], [9.821, 9.883, 19.982], [1.058, 4.617, 19.696], [6.232, 4.686, 23.734], [2.89, 8.39, 21.423], [4.034, 5.684, 15.691], [4.484, 7.167, 25.493], [2.731, 7.216, 23.539], [9.743, 7.218, 23.54], [5.244, 0.894, 18.454], [7.981, 5.801, 24.022], [0.817, 0.884, 21.908], [2.73, 4.688, 23.738], [7.982, 0.551, 24.026], [4.485, 9.609, 25.551], [7.981, 9.611, 25.552], [0.985, 9.614, 25.556], [1.866, 3.417, 18.291], [6.423, 1.081, 16.207], [2.92, 3.434, 15.082], [4.665, 6.361, 17.97], [3.379, 2.466, 17.282], [8.92, 3.497, 17.271], [2.921, 0.12, 17.905], [1.589, 1.064, 10.052], [4.503, 1.348, 14.742], [9.378, 3.277, 21.13], [5.813, 3.191, 10.756], [8.875, 9.349, 12.441], [0.878, 3.731, 16.69], [8.107, 10.082, 16.707], [10.073, 1.728, 14.51], [9.113, 1.527, 18.783], [6.128, 10.358, 20.637], [2.86, 7.318, 14.57], [7.65, 6.264, 16.744], [5.586, 1.414, 12.474], [7.798, 2.96, 15.047], [8.812, 7.964, 15.44], [0.239, 7.561, 11.231], [6.089, 3.022, 20.298], [6.328, 5.006, 15.098]]}, "structure_after_r2SCAN": {"cell_angstrom": [10.5, 10.5, 31.0], "elements": "Si Si Si O O Si O Si O O O O O Si O Si O Si O O O Si O O Si O O O O O Si Si Si O Si Si O Si O O O O Si O Si O O O O O Si Si O O O Si Si O O O Si O O Si O O O O O O O O O O Hf O Hf Hf Hf O O Hf O O O O O O Hf Hf O Hf Hf O O Hf Hf O O Hf Hf Hf O O O Hf O Hf O Hf Hf O O O O O Hf O O Hf O O O O O O O O O O Hf O O O O O Hf O O Hf O O O Hf Sr Sr Sr O Sr Sr Sr O O O Sr O O O O Sr Sr O Sr O Sr O O Sr", "tags": "011111111000010101011101111100100011001111100111110000000001000010010111211122221121122112212122121221212111221211121122111121211211222121222221111111111111111111111111", "positions_angstrom": [[6.223, 4.49, 6.812], [6.12, 7.033, 12.332], [9.056, 3.994, 11.494], [4.306, 3.554, 12.84], [0.539, 6.793, 13.842], [2.304, 5.437, 10.318], [1.188, 4.899, 9.285], [0.39, 6.289, 12.372], [1.714, 5.47, 11.846], [4.187, 0.811, 6.162], [7.568, 8.087, 6.264], [6.368, 3.982, 8.34], [7.666, 4.291, 6.064], [3.96, 8.998, 11.787], [9.73, 7.758, 7.745], [3.525, 0.09, 14.537], [4.166, 2.169, 8.356], [8.589, 1.99, 13.937], [9.373, 4.705, 7.999], [6.984, 7.154, 13.659], [2.039, 0.785, 14.346], [0.506, 0.364, 14.876], [4.89, 8.663, 6.617], [10.466, 9.545, 14.168], [8.306, 0.498, 9.986], [6.912, 7.867, 11.16], [7.103, 10.299, 10.87], [8.573, 2.903, 12.53], [3.679, 10.112, 8.455], [10.27, 10.38, 7.472], [7.002, 3.357, 9.658], [9.988, 9.17, 8.486], [6.169, 7.696, 7.072], [6.127, 0.39, 8.637], [6.4, 8.964, 9.958], [4.832, 4.255, 11.526], [9.416, 6.224, 5.715], [9.2, 7.764, 6.21], [10.193, 3.318, 10.495], [3.698, 4.661, 10.4], [4.004, 10.031, 13.02], [9.597, 5.34, 12.173], [1.513, 8.132, 10.344], [8.571, 9.499, 9.163], [10.389, 3.931, 9.011], [4.854, 9.114, 10.477], [7.943, 2.024, 9.482], [7.968, 4.444, 10.39], [2.51, 6.981, 9.835], [7.736, 0.67, 13.594], [9.216, 4.729, 6.369], [3.746, 9.859, 6.835], [6.428, 7.874, 8.696], [5.076, 3.48, 6.207], [2.205, 9.547, 6.295], [0.645, 10.102, 6.139], [0.906, 2.618, 6.47], [0.977, 9.071, 9.106], [0.717, 1.18, 5.667], [5.81, 5.504, 11.878], [3.995, 2.358, 6.736], [5.842, 6.102, 6.774], [2.51, 2.918, 6.344], [4.596, 0.791, 9.118], [3.981, 1.029, 10.597], [0.59, 2.769, 8.09], [10.373, 3.712, 5.793], [9.708, 0.512, 10.774], [10.183, 8.895, 5.444], [4.509, 7.608, 12.483], [3.475, 9.391, 15.594], [2.376, 9.073, 11.346], [9.739, 4.619, 23.646], [3.63, 4.436, 18.838], [9.765, 5.076, 20.902], [6.25, 3.408, 17.167], [0.99, 0.484, 23.939], [6.238, 8.392, 25.036], [2.734, 3.146, 25.038], [6.238, 9.866, 23.646], [4.674, 5.304, 21.759], [9.609, 1.312, 20.704], [6.238, 1.894, 23.453], [3.36, 3.16, 21.06], [3.016, 9.981, 20.266], [4.486, 1.849, 25.411], [0.988, 1.854, 25.411], [9.651, 7.077, 20.252], [5.249, 3.145, 21.891], [9.738, 3.148, 25.038], [2.74, 9.869, 23.652], [9.658, 8.602, 21.478], [6.235, 3.145, 25.038], [2.972, 6.93, 19.963], [0.988, 7.102, 25.412], [9.741, 8.397, 25.04], [2.58, 1.262, 21.129], [2.739, 1.896, 23.453], [1.048, 8.592, 21.971], [4.488, 0.482, 23.938], [4.486, 5.731, 23.931], [8.442, 6.768, 18.504], [6.241, 7.143, 23.449], [4.877, 8.318, 21.523], [7.984, 1.85, 25.409], [9.613, 10.116, 17.827], [8.932, 4.981, 19.026], [5.042, 2.812, 18.494], [7.989, 7.099, 25.405], [0.988, 5.736, 23.935], [6.374, 6.979, 21.326], [0.984, 4.296, 25.464], [8.165, 0.556, 21.763], [1.656, 1.672, 19.334], [0.594, 0.221, 16.505], [4.487, 4.29, 25.459], [2.672, 5.099, 20.758], [1.067, 5.578, 21.87], [9.744, 1.898, 23.454], [2.739, 8.395, 25.038], [4.551, 1.089, 21.859], [7.906, 5.63, 21.821], [9.776, 8.056, 17.646], [7.624, 8.445, 21.468], [7.986, 4.292, 25.46], [6.552, 7.012, 19.263], [9.741, 9.869, 23.651], [9.844, 9.796, 19.867], [1.076, 4.554, 19.632], [6.237, 4.616, 23.646], [2.881, 8.325, 21.376], [4.078, 5.636, 15.685], [4.49, 7.097, 25.405], [2.737, 7.146, 23.451], [9.749, 7.148, 23.452], [5.267, 0.835, 18.418], [7.987, 5.731, 23.934], [0.814, 0.811, 21.818], [2.735, 4.618, 23.649], [7.988, 0.481, 23.938], [4.49, 9.539, 25.463], [7.987, 9.541, 25.464], [0.99, 9.544, 25.468], [1.877, 3.362, 18.25], [6.523, 0.995, 16.246], [2.976, 3.379, 15.1], [4.547, 6.424, 18.004], [3.396, 2.387, 17.258], [8.955, 3.491, 17.258], [2.945, 0.065, 17.877], [1.567, 1.114, 10.338], [4.578, 1.265, 14.761], [9.425, 3.187, 20.97], [5.811, 3.157, 10.74], [8.811, 9.287, 12.476], [0.924, 3.684, 16.626], [8.154, 9.875, 16.591], [10.138, 1.672, 14.355], [9.055, 1.41, 18.634], [6.153, 10.275, 20.604], [2.877, 7.242, 14.585], [7.899, 6.102, 16.675], [5.606, 1.397, 12.503], [7.86, 2.884, 15.036], [9.042, 7.774, 15.407], [0.258, 7.533, 11.217], [6.108, 2.982, 20.251], [6.403, 4.966, 15.186]]}, "run_times": ["melt and quench of 2 cells with the learned potential PET-MAD, 64 runs (168 atoms): 3,206 to 5,577 s each on 4 vCPUs (AMD EPYC, Intel Xeon).", "r²SCAN relaxation, 128 runs (168 atoms): 98 to 1,326 s each on 16 vCPUs (AMD EPYC, Intel Xeon).", "HSE06 single point, 4 runs (168 atoms): 426 to 1,154 s each on 16 vCPUs (AMD EPYC, Intel Xeon)."]}